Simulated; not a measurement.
{"reaction": "GeCl4(NH3) → GeCl4 + NH3", "what": "Loss of NH3 from amminetetrachlorogermanium as a neutral molecule, in the gas", "ligands": {"NH3": "ammine"}, "about": "Each species is calculated as one uncharged molecule in vacuum, in its lowest form found, whatever its form in a real solid, liquid or vapour. Molecules are chosen to fill series, and some have never been made.", "series": ["Loss of NH3 from MCl4(NH3) as a neutral molecule, in the gas", "Loss of L from GeCl4L as a neutral molecule, in the gas"], "method": {"program": "The DFT code, in Gaussian basis sets, with all electrons and scalar relativity (X2C).", "structures": "Shapes, conformers and spins were searched with the learned potential OrbMol-v2. The lowest few of each spin were then relaxed in PBE0-D3(BJ), which also gave the harmonic vibrations. That used x2c-TZVPPall on C and H, and the energies' basis on other atoms.", "energies": "Single points on those structures, each with a search for lower electronic states, in x2c-TZVPPall (quadruple zeta from K on) with added diffuse functions, and with no counterpoise correction. Open shells are unrestricted, and so is a singlet where that lowers it. Each species has the spin that is lowest in ωB97M-V, which is the main method. ωB97M(2) is a double hybrid.", "CCSD(T)": "On restricted Hartree–Fock orbitals, in x2c-TZVPPall, plus MP2's change on going to x2c-QZVPPall with added diffuse functions. Hf to Hg instead have cc-pwCVTZ-PP and cc-pwCVQZ-PP, with core potentials. The valence is correlated, with any shells just under it, and the rest is frozen. It isn't extrapolated to a complete basis.", "thermal_terms": "An ideal gas at 1 bar, of rigid rotors with PBE0-D3(BJ)'s unscaled harmonic vibrations. The entropy of modes under about 100 cm⁻¹ is damped by Grimme's formula. Only one conformer counts, so entropies and free energies of floppy molecules are rough. All the methods share these terms, and the spin–orbit shift.", "charges_and_bond_orders": "Intrinsic charges and spin populations come from the DFT code's own form of intrinsic atomic orbitals, and bond orders are Wiberg–Mayer indices in similar orbitals.", "spin_orbit_coupling": "Only degenerate radicals' first-order lowering is counted, from their PBE0 orbitals, or for a free atom from the DFT code's built-in PBE atom."}, "check_against_measurements": "This reaction counts as unchecked, as the check had too few cases like it. On 25 measured binding enthalpies of neutral ligands (mostly CO on transition metals, and amines and ethers on group 13), ωB97M-V is off by a mean of 13 kJ/mol (12%), and misses the marks that were set beforehand.", "check_of_the_search": "Of 139 random reactions that were searched again, with 2.5 times the effort and other random starts, 0 of 263 species and 2 of 32 saddles came out over 4 kJ/mol lower. The largest fall in a barrier was 41 kJ/mol (13%). The reaction enthalpies moved by a mean of 0.1 kJ/mol (0.04%). That leaves out 1 whose repeat hadn't ended.", "products_less_reactants": {"enthalpy_at_298_K_kJ_per_mol": {"ωB97M-V": 15.3, "PBE0-D3(BJ)": 18.0, "r²SCAN-D4": 18.9, "ωB97M(2)": 12.7, "CCSD(T)": 9.4}, "agreement": "The 5 values agree on its sign. They span 9 kJ/mol, or 62% of ωB97M-V's.", "its_parts_kJ_per_mol": {"ωB97M-V electronic energy": 24.6, "spin–orbit shift": 0.0, "PBE0-D3(BJ) zero-point energy": -12.3, "heating to 298 K": 3.0}, "PBE0-D3(BJ)_entropy_at_298_K_J_per_mol_K": 137, "ωB97M-V_Gibbs_energy_at_1_bar_kJ_per_mol": {"298 K": -26, "500 K": -54, "700 K": -81}, "D3(BJ)_dispersion's_part_of_PBE0's_value_kJ_per_mol": 10.9}, "the_broken_bond_in_PBE0-D3(BJ)": {"ligand": "NH3", "distances_Å": {"Ge–N": 2.22}, "bond_order": 0.35, "relaxed_force_constant_N_per_m": 42, "ligand's_intrinsic_charge_e": 0.24, "ligand's_Bader_charge_e": 0.14, "electronic_energy_to_part_the_unrelaxed_fragments_kJ_per_mol": 91, "their_relaxation_afterwards_kJ_per_mol": {"the rest": -63, "the ligand": -1}}, "ceilings_on_the_rate": {"method": "A rough ceiling, as no path was searched: the equilibrium constant, times the rate at which the two products would rejoin if every collision of hard spheres 5 Å across did so, and at most kT/h. A barrier to rejoining, a change of spin or the need to line up makes the real rate lower, perhaps by powers of ten. It's the forward rate alone, in the high-pressure limit, so a small molecule at a reactor's pressure can be far slower, and a surface far faster. The rates aren't checked against measurements, and an error of 10 kJ/mol changes one 8-fold at 300 °C. The methods share their entropies, whose error can be tenfold too, and isn't in the spread.", "200 °C": "In every method it's at the cap that kT/h sets, 10^13.0 per s, so the energies don't limit it.", "300 °C": "In every method it's at the cap that kT/h sets, 10^13.1 per s, so the energies don't limit it.", "400 °C": "In every method it's at the cap that kT/h sets, 10^13.1 per s, so the energies don't limit it."}, "species": [{"species": "GeCl4(NH3)", "name": "amminetetrachlorogermanium", "formula": "H3Cl4GeN", "spin": "singlet", "starts_relaxed": {"by the learned potential": 32, "by DFT, until clearly higher": 2}, "in_PBE0-D3(BJ)": {"bonds_to_the_centre": [{"ligand": "Cl", "count": 1, "distances_Å": {"Ge–Cl": 2.178}, "bond_order": 0.79, "relaxed_force_constant_N_per_m": 206, "ligand's_intrinsic_charge_e": -0.33}, {"ligand": "Cl", "count": 3, "distances_Å": {"Ge–Cl": 2.161}, "bond_order": 0.82, "relaxed_force_constant_N_per_m": 207, "ligand's_intrinsic_charge_e": -0.32}, {"ligand": "NH3", "count": 1, "distances_Å": {"Ge–N": 2.22}, "bond_order": 0.35, "relaxed_force_constant_N_per_m": 42, "ligand's_intrinsic_charge_e": 0.24}], "angles_degrees": {"Cl–Ge–Cl": [97, 118], "Cl–Ge–N": [83, 180]}, "centre's_charge_e": {"intrinsic": 1.03, "Bader": 2.02}, "dipole_moment_D": 5.63, "highest_filled_level_eV": -8.53, "orbital_gap_eV": 6.16, "zero_point_energy_kJ_per_mol": 117.9, "entropy_at_298_K_J_per_mol_K": 404, "strongest_harmonic_infrared_bands_[cm⁻¹,km/mol]": [[384, 88], [422, 170], [670, 72], [1209, 178], [3627, 65]], "atoms_Å": "Ge 0.000 0.000 0.000; Cl 2.015 0.313 -0.766; Cl 0.402 0.546 2.051; Cl -0.997 1.434 -1.272; Cl -0.156 -2.097 -0.496; N -2.054 -0.320 0.779; H -2.664 -0.621 0.028; H -2.041 -1.030 1.501; H -2.411 0.545 1.170"}}, {"species": "GeCl4", "name": "germanium tetrachloride", "formula": "Cl4Ge", "spin": "singlet", "starts_relaxed": {"by the learned potential": 16, "by DFT, until clearly higher": 3}, "in_PBE0-D3(BJ)": {"bonds_to_the_centre": [{"ligand": "Cl", "count": 4, "distances_Å": {"Ge–Cl": 2.113}, "bond_order": 0.9, "relaxed_force_constant_N_per_m": 276, "ligand's_intrinsic_charge_e": -0.26}], "angles_degrees": {"Cl–Ge–Cl": [109, 110]}, "centre's_charge_e": {"intrinsic": 1.03, "Bader": 1.99}, "dipole_moment_D": 0.0, "highest_filled_level_eV": -9.67, "orbital_gap_eV": 7.15, "zero_point_energy_kJ_per_mol": 15.0, "entropy_at_298_K_J_per_mol_K": 348, "strongest_harmonic_infrared_bands_[cm⁻¹,km/mol]": [[167, 23], [456, 248]], "atoms_Å": "Ge 0.000 0.000 0.000; Cl -0.201 1.581 -1.387; Cl -1.105 0.449 1.744; Cl 2.038 -0.244 0.501; Cl -0.732 -1.786 -0.858"}}, {"species": "NH3", "name": "ammonia", "formula": "H3N", "smiles": "N", "spin": "singlet"}], "run_times": ["search over shapes, conformers and spins, with the learned potential OrbMol-v2, 3 runs (4 to 9 atoms): 11 to 38 s each on 4 vCPUs (AMD EPYC).", "PBE0-D3(BJ) relaxations and vibrations, in the DFT code, 3 runs (4 to 9 atoms): 7 to 278 s each on 4 vCPUs (AMD EPYC).", "single points in four functionals, with PBE0's charges and bond orders, in the DFT code, 3 runs (4 to 9 atoms): 15 to 84 s each on 4 vCPUs (AMD EPYC).", "CCSD(T) in a triple-zeta basis, and MP2 in a quadruple-zeta one, in the DFT code (9 atoms): 68 s on 16 vCPUs (AMD EPYC).", "CCSD(T) in a triple-zeta basis, and MP2 in a quadruple-zeta one, in the DFT code (5 atoms): 21 s on 8 vCPUs (AMD EPYC).", "CCSD(T) in a triple-zeta basis, and MP2 in a quadruple-zeta one, in the DFT code (4 atoms): 3 s on 4 vCPUs (AMD EPYC).", "PBE0-D3(BJ) single points of the two unrelaxed fragments, in the DFT code (5 atoms): 9 s on 4 vCPUs (AMD EPYC)."]}